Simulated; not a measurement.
{"formula": "Ba6Bi3O", "space_group": "Cmc2_1", "property": "band gap", "method": {"name": "HSE06, without phonons or spin–orbit coupling", "program": "dft", "known_error": "In our tests HSE06 left no gap in two magnets that are measured to have one of about 1 eV or more."}, "notes": ["The calculation keeps the crystal's symmetry, so it could miss a gap that needs orbitals or charges to order, or atoms to pair.", "The remaining notes are on the crystal's structure and ground state.", "r²SCAN+rVV10 can give a metal moments that are too large, or that the real one lacks, and can choose the wrong order."], "caution": "The crystal's structure or ground state is in some doubt; see the notes after the results.", "structure": {"cell": {"a": 13.512, "b": 16.732, "c": 8.026}, "sites": [["Ba", "4a", 0, 0.0478, 0], ["Ba", "4a", 0, 0.2126, 0.4359], ["Ba", "8b", 0.1459, 0.2569, 0.9859], ["Ba", "8b", 0.1534, 0.4836, 0.4377], ["Bi", "4a", 0, 0.3767, 0.7173], ["Bi", "8b", 0.1783, 0.105, 0.6691], ["O", "4a", 0, 0.1859, 0.1195]], "relaxed_in": "r²SCAN+rVV10", "starting_structure": "a calculated one from the Alexandria database"}, "values": {"band_gap_eV": 0.0}, "ground_state": {"method": "r²SCAN+rVV10", "program": "dft", "energy_above_hull_meV_per_atom": 120, "band_gap_eV": 0.0, "band_gap_with_spin_orbit_eV": 0.0, "magnetic_order": "ferromagnetic", "kind_of_order_is_decided_in_this_method": false}, "notes_on_the_results": {"notes": ["The valence and conduction bands overlap, by at least 0.68 eV.", "Neither spin has a gap at the Fermi level in HSE06.", "The remaining notes are on the crystal's structure and ground state.", "The magnetic order is undecided, since no order with opposed spins was tried."]}, "run_times": {"this_property": ["HSE06 single point with band energies (20 atoms, 12 k-points, bands at 6 k-points, spin-polarised): 12 min on 32 vCPUs (AMD EPYC)."]}}